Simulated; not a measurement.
{"formula": "Ag2MgAlS4", "space_group": "I-4", "property": "magnetic ground state among collinear orders", "method": {"name": "r²SCAN", "program": "dft", "known_error": "On metals with no moment on V to Ni or in an f shell in our tests, it told rightly whether a magnet has a net moment or is an antiferromagnet in 4 of 7, gave moments to 7 of 18 that have no magnetic order, and made weak magnets' moments several times too large. Its competing phases and elements may have used any of our builds. Put on one zero, their energies agreed within 0.13 meV per atom in nine of ten, but about one magnetic run in fifty ended in another state."}, "notes": ["The moments are spins alone, and a site's is that within a sphere whose radius is about 0.4 of its atom's shortest bond.", "A label such as Ag1 counts that element's sites, in the structure's order."], "caution": "Some of these results are doubtful; see the notes after them.", "structure": {"cell": {"a": 5.706, "c": 10.873}, "sites": [["Ag", "2a", 0, 0, 0], ["Ag", "2c", 0, 0.5, 0.25], ["Mg", "2b", 0, 0, 0.5], ["Al", "2d", 0, 0.5, 0.75], ["S", "8g", 0.2241, 0.2649, 0.6322]], "relaxed_in": "r²SCAN", "starting_structure": "a calculated one from the Alexandria database"}, "values": {"magnetic_order": "ferromagnetic", "kind_of_order_is_decided_in_this_method": true, "net_moment_μB_per_formula_unit": 0.93, "magnetisation_T": 0.062, "site_moments_μB": {"Ag1": 0.12, "Ag2": 0.15, "S": 0.1}, "list_of_orders": [{"order": "parallel spins", "energy_meV_per_magnetic_atom": 0}, {"order": "no moments", "energy_meV_per_magnetic_atom": 7.7}]}, "ground_state": {"method": "r²SCAN", "program": "dft", "energy_above_hull_meV_per_atom": 91}, "notes_on_the_results": {"notes": ["By their coarse meshes of k-points, the list's energies can be several meV off.", "The polarisation is averaged over about 0.1 eV, and is negative since it favours the minority spin.", "DFT often gives a metal weak moments that the real one lacks, so this one's may not be real.", "This is the lowest state found from seven collinear starts. The list's distances and energies, per Ag, are from rougher runs with fewer k-points, on the structure relaxed from parallel spins. With the two compared states relaxed and with the full k-points, the best other state lies 6.1 meV per Ag higher.", "The majority spin has a gap of 2.72 eV, with the Fermi level within 0.05 eV of its lower edge."]}}